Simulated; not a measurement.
{"formula": "Cs2Np2(PO4)F7", "space_group": "P2_1/c", "property": "Mössbauer parameters", "of": {"nucleus": "237Np"}, "method": {"name": "r²SCAN", "program": "dft", "known_error": "In our tests its isomer shifts missed 6 measured ones by 6 mm/s on average, of a range of 92."}, "notes": ["The parameters are for atoms at rest. They are calculated with harder PAW data than usual. Velocities are for the γ ray of 59.54 keV. They are calculated without the U, on the structure and in the magnetic order that r²SCAN+U gave. The coupling is eQVzz, for the ground level's tabulated quadrupole moment Q of +3886 mb (Stone, IAEA, INDC(NDS)-0833, 2021). A site's number counts its element's sites in the structure's order.", "The isomer shift is against NpAl₂, from the density at the nucleus by a straight line that is fitted to the measured shifts of 6 sites. So few sites, of which only one is in a metal, make the known error itself unsure. The one of Np(VI) was missed by 16 mm/s when it was left out of the fit. We haven't compared this nucleus's calculated couplings with measured ones.", "Spin–orbit coupling is left out, which can move the gradients at and beside Np. In our tests it moved some heavy elements' by next to nothing, and Bi's in Bi₂Se₃ by over half.", "The gradients are those of the magnetic state, whose order, uneven filling of the orbitals or slight distortion can give a site a gradient or an asymmetry that the structure's symmetry forbids.", "The remaining notes are on the crystal's structure and ground state.", "The ground state's moments on neptunium are the spins alone, without the orbital moments that spin–orbit coupling brings. The real moments on neptunium, and their order, may be quite different, or they may vanish.", "r²SCAN+U can choose the wrong magnetic order, or give one to a crystal that really has none."], "caution": "The crystal's structure or ground state is in some doubt; see the notes after the results.", "structure": {"cell": {"a": 8.894, "b": 16.352, "c": 7.825, "beta": 112.15}, "sites": [["Cs", "4e", 0.0283, 0.1687, 0.4102], ["Cs", "4e", 0.3528, 0.0066, 0.7385], ["Np", "4e", 0.1463, 0.5797, 0.6714], ["Np", "4e", 0.456, 0.7402, 0.9911], ["P", "4e", 0.2734, 0.1267, 0.1218], ["O", "4e", 0.0953, 0.1464, 1.002], ["O", "4e", 0.2933, 0.0346, 0.1659], ["O", "4e", 0.3262, 0.1728, 0.3075], ["O", "4e", 0.3808, 0.1511, 0.015], ["F", "4e", 0.0493, 0.5263, 0.3749], ["F", "4e", 0.0988, 0.5496, 0.9146], ["F", "4e", 0.1729, 0.7049, 0.8159], ["F", "4e", 0.2849, 0.6491, 0.5209], ["F", "4e", 0.3467, 0.6944, 0.1993], ["F", "4e", 0.3943, 0.6005, 0.9111], ["F", "4e", 0.4303, 0.1952, 0.7018]], "relaxed_in": "r²SCAN+U (U = 1 eV on Np)", "starting_structure": "a calculated one from the Materials Project"}, "values": {"sites": {"Np1": {"isomer_shift_mm_per_s": -5, "quadrupole_coupling_mm_per_s": null}, "Np2": {"isomer_shift_mm_per_s": -4, "quadrupole_coupling_mm_per_s": null}}, "mean_isomer_shift_mm_per_s": -5}, "ground_state": {"method": "r²SCAN+U", "program": "dft", "energy_above_hull_meV_per_atom": 0, "magnetic_order": "ferromagnetic", "kind_of_order_is_decided_in_this_method": false}, "notes_on_the_results": {"notes": ["At Np1 the calculation gives a quadrupole coupling eQVzz of −40.23 mm/s, from Vzz = −20.6 towards a neighbouring F and η = 0.55, with Vzz in 10²¹ V/m².", "At Np2 the calculation gives a quadrupole coupling eQVzz of −30.45 mm/s, from Vzz = −15.6 towards a neighbouring F and η = 0.91, with Vzz in 10²¹ V/m².", "No quadrupole coupling is given as a value, since the f shell may be partly filled, and this calculation can't be relied on for which of its orbitals are filled.", "No hyperfine field is given, since at Np it usually comes mostly from the 5f electrons' orbital moment, which needs spin–orbit coupling.", "The remaining notes are on the crystal's structure and ground state.", "The magnetic order is undecided, since the lowest states are too close to rank with confidence.", "The gap depends on the order: in r²SCAN+U and on the same k-points, another state, with opposed spins and no net moment, has a gap that is 0.14 eV wider.", "The electrons with a U may settle in several states, and this is the lowest that a search found in this cell."]}, "run_times": {"this_property": ["r²SCAN single point, 2 runs (64 atoms, spin-polarised): 2.1 min (12 k-points) and 5.6 min (40 k-points) on 16 vCPUs (AMD EPYC).", "r²SCAN single point with electric field gradients (64 atoms, 40 k-points, spin-polarised, 800 eV cutoff): 11 min on 32 vCPUs (AMD EPYC).", "Together these used 7.7 vCPU-hours."]}}